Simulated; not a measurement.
{"formula": "SrBi2Nb2O9", "space_group": "Cmc2_1", "property": "relaxed structure and ground state", "method": {"name": "r²SCAN0", "program": "dft", "in_general": "The crystal is relaxed with density functional theory in a plane-wave PAW code, using r²SCAN0, a hybrid of r²SCAN with a quarter of exact exchange, with spin. DFT starts from a learned potential's guess (PET-MAD or PET-OMat) where that lies near the starting structure, and from the starting structure too where the guess goes far. A few collinear magnetic orders are tried wherever a moment survives, and the relaxation keeps the starting symmetry unless such an order lowers it. All this is at 0 K, for perfectly ordered crystals, without zero-point energy, spin–orbit coupling, a Hubbard U or long-range dispersion forces. Here r²SCAN relaxes each crystal first and searches its magnetic orders. r²SCAN0 then relaxes it again on a coarser k-mesh, and its energy is corrected to the usual mesh by the change that r²SCAN shows between the two. In HSE06, where we tested it, that leaves an error of about 2 meV per atom in an insulator, and up to 20 in a metal. Where both functionals give a crystal no moments and a gap of over 0.15 eV, and r²SCAN shows that the coarser mesh displaces its structure, that is corrected in the same way.", "caveats": ["Spin–orbit coupling, which is left out, may narrow this gap. In our tests on 266 insulators with bismuth, pooled over methods from PBE and r²SCAN to hybrids and G₀W₀, it took 0.45 eV off the gap in the median, and up to 1.7."]}, "structure": {"cell": {"a": 24.85, "b": 5.54, "c": 5.566}, "sites": [["Sr", "4a", 0, 0.251, 0], ["Bi", "8b", 0.1999, 0.2208, 0.0897], ["Nb", "8b", 0.0834, 0.2499, 0.4997], ["O", "4a", 0, 0.2922, 0.468], ["O", "8b", 0.0681, 0.0148, 0.7376], ["O", "8b", 0.0834, 0.4809, 0.2073], ["O", "8b", 0.1566, 0.1898, 0.4632], ["O", "8b", 0.2509, 0.4759, 0.2849]], "relaxed_in": "r²SCAN0", "starting_structure": "a calculated one from the Materials Project", "before_relaxation": {"space_group": "Cmc2_1", "cell": {"a": 25.405, "b": 5.648, "c": 5.688}, "sites": [["Sr", "4a", 0, 0.2484, 0], ["Bi", "8b", 0.2003, 0.2138, 0.0822], ["Nb", "8b", 0.0827, 0.2513, 0.4919], ["O", "4a", 0, 0.3065, 0.4506], ["O", "8b", 0.0653, 0.0242, 0.7326], ["O", "8b", 0.0863, 0.471, 0.1856], ["O", "8b", 0.1551, 0.1689, 0.4544], ["O", "8b", 0.2493, 0.4784, 0.291]]}}, "values": {"volume_Å3_per_atom": 13.68, "density_g_per_cm3": 7.24, "formation_energy_eV_per_atom": -2.481, "band_gap_eV": 4.71, "least_direct_gap_eV": 4.71, "magnetic_order": "none"}, "notes_on_the_results": {"notes": ["Relaxed SrBi₂Nb₂O₉: space group Cmc2_1, 28 atoms in the primitive cell, 13.68 Å³ per atom, 7.24 g/cm³", "Neighbours: Sr has 12 O at 2.54 to 3.03 Å [SrO₁₂ cuboctahedron]. Bi has 6 O at 2.13 to 2.70 Å. Nb has 6 O at 1.86 to 2.10 Å [NbO₆ octahedron, uneven bonds, angles 81 to 102°]. O1 has 2 Nb at 2.09 Å (164° apart) and 4 Sr (2 at 2.54 to 2.61 and 2 at 2.97 to 3.01 Å). O2 has 2 Nb at 1.90 and 2.10 Å (158° apart) and 2 Sr at 2.59 and 2.60 Å. O3 has 2 Nb at 1.89 and 2.07 Å (166° apart) and 2 Sr at 2.69 and 3.03 Å. O4 has 1 Nb at 1.86 Å and 2 Bi at 2.35 and 2.61 Å. O5 has 4 Bi (3 at 2.13 to 2.36 and 1 at 2.70 Å). The shortest Sr–Nb distance is 3.45 Å, Bi–Nb 3.69 Å, Bi–Bi 3.71 Å, Sr–Sr 3.92 Å and Nb–Nb 3.93 Å.", "Formation energy: −2.481 eV per atom, from fcc Sr (space group Fm-3m, ferromagnetic in the lowest state that our search found in r²SCAN0, unlike the real metal), rhombohedral Bi (space group R-3m), bcc Nb (space group Im-3m) and O₂ molecules.", "Magnetism: no moments.", "r²SCAN had relaxed the crystal to 13.90 Å³ per atom.", "Band gap (r²SCAN0): 4.71 eV, direct, at the zone-boundary point k = (1, 0, 0). Spin–orbit coupling, which is left out, may narrow this gap. In our tests on 266 insulators with bismuth, pooled over methods from PBE and r²SCAN to hybrids and G₀W₀, it took 0.45 eV off the gap in the median, and up to 1.7. On this structure r²SCAN's gap is 2.85 eV, and direct. Here k is in the reciprocal axes of the conventional cell."]}, "run_times": {"this_calculation": ["The learned potential PET-MAD, first guess at the structure, which DFT may not use (28 atoms): 14 s on 4 vCPUs (AMD EPYC).", "r²SCAN single point, 2 runs (28 atoms): 14 s (20 k-points) and 30 s (36 k-points, spin-polarised) on 4 vCPUs (AMD EPYC).", "r²SCAN single point, 2 runs (28 atoms, 100 k-points): 17 to 50 s each on 16 vCPUs (Intel Xeon).", "r²SCAN relaxation (28 atoms, 36 k-points, 8 steps): 29 s on 16 vCPUs (AMD EPYC).", "r²SCAN0 relaxation (28 atoms, 20 k-points, 9 steps): 2.7 min on 16 vCPUs (AMD EPYC).", "r²SCAN single point with band energies (28 atoms, 36 k-points, bands at 43 k-points): 23 s on 16 vCPUs (Intel Xeon).", "r²SCAN single point with band energies (28 atoms, 36 k-points, bands at 10 k-points): 21 s on 4 vCPUs (AMD EPYC).", "r²SCAN0 single point (28 atoms, 36 k-points): 51 s on 16 vCPUs (AMD EPYC).", "r²SCAN0 single point with band energies (28 atoms, 36 k-points, bands at 1 k-point): 73 s on 16 vCPUs (AMD EPYC).", "Together these used 1.9 vCPU-hours."]}}